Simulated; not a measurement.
{"formula": "AlTaO4", "space_group": "I4_1md", "property": "spontaneous polarisation and its reversal", "method": {"name": "r²SCAN, by the Berry phase along a path from a relaxed non-polar structure, at 0 K", "program": "The DFT code, with our own scripts for that structure, the path, the branch and the barrier", "known_error": "In our tests on 22 ferroelectric phases, the polarisation at 0 K was typically 28% from the one measured at finite temperature and usually too high, by half or more in all five with barriers under 5 meV per atom. At worst it was 6.6 times the measured one in SrBi₂Ta₂O₉ and 3.5 times in Sn₂P₂S₆, or 1.9 and 2.3 times other published values, which we took up only after seeing those misses. No measurement tests the barrier or the field."}, "notes": ["The polarisation by this route is the change from the reference, a non-polar structure halfway to the reversed crystal, on the one branch that the Berry phase follows over 7 points of a path from there to the crystal, which are interpolated and not relaxed. It is the charge that this route carries, and one that moves other atoms, or turns whole molecules, can give another size or the opposite sign.", "The reference was relaxed with its symmetry held, and is given with its own axes, origin and order of sites.", "The ideal field comes from the path's steepest slope of the energy against the polarisation, with the whole crystal turning over at once. Real crystals switch at far lower fields, by moving the walls between domains, if they don't break down first.", "References were sought only in the crystal's primitive cell. An antipolar order that needs a larger cell wasn't tried, and could lie far lower, even below the crystal.", "The values leave out spin–orbit coupling.", "The remaining notes are on the crystal's structure and ground state.", "In a wide-gap oxide of Ti, V, Nb, Ta, Mo or W, the gap in r²SCAN is typically 0 to 15% below the measured edge of absorption, by our tests."], "caution": "Some of these results are doubtful; see the notes after them.", "structure": {"cell": {"a": 6.468, "c": 5.914}, "sites": [["Al", "4a", 0, 0, 0], ["Ta", "4a", 0, 0, 0.4895], ["O", "8b", 0, 0.1941, 0.7623], ["O", "8b", 0, 0.1997, 0.2486]], "relaxed_in": "r²SCAN", "starting_structure": "a calculated one from the Alexandria database"}, "values": {"spontaneous_polarisation_μC_per_cm2": null, "switching_barrier_upper_bound_meV_per_atom": 199, "polar_well_depth_upper_bound_meV_per_atom": 59.3, "ideal_switching_field_upper_bound_MV_per_cm": 103, "polarisation_by_this_route_μC_per_cm2": 129, "its_components_along_the_axes_μC_per_cm2": {"c": 129}, "quanta_between_branches_μC_per_cm2": {"c": 76.6}, "shifts_along_the_polarisation_Å": {"Al": 0.71, "Ta": 0.64, "O1": 0.46, "O2": -0.46}, "reference_band_gap_eV": 4.31, "reference_energy_above_the_crystal_meV_per_atom": 59.3, "reference_structure": {"space_group": "I4_1/amd", "origin_choice": 2, "cell": {"a": 6.392, "c": 6.208}, "sites": [["Al", "4a", 0, 0.75, 0.125], ["Ta", "4b", 0, 0.25, 0.375], ["O", "16h", 0, 0.0589, 0.6783]]}}, "ground_state": {"method": "r²SCAN", "program": "dft", "energy_above_hull_meV_per_atom": 42, "magnetic_order": "none"}, "notes_on_the_results": {"notes": ["The polarisation is given as this route's and not as the crystal's, since the crystal nearly has a centre of symmetry but for the order of its elements. The route takes ions to other sites, and the crystal's own distortion may give far less.", "The shifts of the crystal's sites run from the reference to the crystal, and are measured from the mean of the O atoms. The largest shift in any direction is 0.85 Å, of O.", "The path has a hump, 45% of the way from the crystal to the reference. It may be far smaller or absent on a better path, and another route could be easier. Without the hump, the barrier would be the reference's own height.", "The path has a gap at every point that was calculated.", "Another reference, in space group I4_1/amd, lies 515 meV per atom above the crystal. Its unrelaxed path's barrier is 515 meV per atom. By that route the polarisation would be 177 μC/cm² along −c, since other atoms end in other places, and so more or less charge is carried across the crystal.", "The search went on to far references, which take a large shear, or a shift of over 1.2 Å for some atom or 0.56 Å as a root mean square, but any that DFT was given couldn't be relaxed, or changed too far as it relaxed.", "The remaining notes are on the crystal's structure and ground state.", "The crystal lies 42 meV per atom above another structure of this formula, a measured one (COD 9004254) in space group Pbcn."]}, "run_times": {"this_property": ["r²SCAN relaxation, 5 runs (12 atoms): from 7 s (5×5×5 k-mesh, 2 steps) to 13 s (72 k-points, 12 steps) on 4 vCPUs (Intel Xeon), summing to 47 s.", "r²SCAN single point, 3 runs (12 atoms): from 6 s (256 k-points) to 8 s (360 k-points) on 4 vCPUs (Intel Xeon), summing to 22 s.", "r²SCAN single point with band energies, 5 runs (12 atoms): from 6 s (72 k-points, bands at 17 k-points) to 14 s (192 k-points, bands at 84 k-points) on 4 vCPUs (Intel Xeon), summing to 43 s.", "r²SCAN single point with Berry-phase polarisation, 14 runs (12 atoms): from 5 s (5×5×5 k-mesh) to 19 s (9×9×9 k-mesh) on 4 vCPUs, summing to 2.9 min.", "Together these used 19 vCPU-minutes."]}}